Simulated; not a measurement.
{"step": "SiH2CH2CHCH2* → SiHCH2CHCH2* + H*", "face": "PtSi(011)", "about": "Part of a network of reactions for the thermal atomic layer deposition of PtSi on itself. The slab was cut from the crystal at rev-vdW-DF2's lattice (a = 5.657, b = 3.626, c = 5.967 Å), and is 8.2 Å thick, with its lowest 50% of atoms held and Si outermost. In rev-vdW-DF2 it had the lowest surface energy of 37 endings of 9 low-index faces that aren't polar, each in its smallest cell, at chemical potentials midway between those of the film's equilibria with its two neighbouring solids. In rev-vdW-DF2's tests of this slab with Cl, CO and an adatom, a finer k-mesh than the energies' moved an energy of adsorption by up to 0.02 eV (1.4%), and more held layers by 0.11 eV (9.7%), where the percentages are of those energies' mean size.", "method": "Plane-wave PAW DFT in our DFT code. rev-vdW-DF2 made the structures and vibrations, from starts that learned potentials proposed, and r²SCAN+rVV10, optB88-vdW and RPBE are single points on those structures. optB88-vdW is close kin to rev-vdW-DF2, so their agreement shows little, and RPBE has no dispersion, so it binds large fragments too weakly. A star marks what is adsorbed. Each fragment is alone in its cell on a clean face, where a film that grows is crowded and rough. Energies are electronic, with no zero-point energy unless they say so. The slab is Pt48Si48, with its lowest 48 atoms held, in a cell of 1.58 nm² by 25 Å, with a dipole correction. Its k-mesh is 2×2 shifted for structures and 2×2 shifted for energies, which are extrapolated from a Gaussian smearing of 0.2 eV. Each energy had a search for lower electronic states. rev-vdW-DF2's also tested for a magnet, and the other methods have spin only where it found one. Wavenumbers are with the slab held still, so by the reduced mass the stretch of a bond to one of its atoms is too low, by up to about half where that atom is much the lighter. Reactants and products are each at their lowest found, and apart, from runs that aren't among those timed here. Atoms count as bonded within 1.22 times the sum of their covalent radii plus 0.1 Å, and hollows of different stacking aren't told apart.", "search": "The learned potential PET-MAD began 18 scans and 40 guesses with the bonds half made, and refined the lowest, which it also tried at 24 other places. Another learned potential climbed from 32 copies of the lowest tops. DFT tried 3 of the lowest paths, and a lower one may exist. Moves between sites and conformers are taken to be faster than the step. One calculator jumped between all these structures, which is the likely cause of any warning on its trajectory's energy.", "known_errors": ["Against 15 barriers of small molecules on Ru, Rh, Ir and NiAl, derived from measurements (three are those of functionals that match molecular beams, one of them RPBE), the mean absolute error was 0.41 eV (46% of the mean size) in rev-vdW-DF2, 0.50 (55%) in r²SCAN+rVV10, 0.35 (39%) in optB88-vdW and 0.16 (18%) in RPBE. On average rev-vdW-DF2 put the 7 from the gas 0.56 eV (77%) too low, the 5 splittings on the surface 0.29 eV (31%) too low and the 3 recombinations 0.28 eV (22%) too high. In rev-vdW-DF2, 29 differences between them of over 0.2 eV (0.87 on average) were 58% off, and 86% had the right sign. So rev-vdW-DF2 missed our pass mark (0.2 eV and 25%, with differences under 50% off and 85% right in sign). RPBE met it. Trends between faces are barely tested. No measured case had a halogen, a precursor or a large ligand, or was on Mo or a silicide.", "A random 162 steps were searched again on PET-MAD alone, about three times as hard and from another seed. In rev-vdW-DF2 its top was over 0.1 eV lower (about 14% of a typical barrier) in 24, and that much higher in 11. Only 10 of the lower ones were converged saddles that lead to the products, and those were at most 0.5 eV lower.", "As a test of the program alone, VASP made r²SCAN+rVV10 single points on the same structures for 1099 steps of smaller fragments without spin. Its barriers differed from our DFT code's by a mean 0.004 eV (0.6% of their mean size), and by at most 0.03."], "outcome": "The top is a saddle that was converged on DFT's forces, with a negative curvature along its mode. DFT relaxations from its two sides gave the structures before and after it. Those could stop at 0.05 eV/Å, so either may be a shelf and no true minimum.", "top_above_the_reactants_eV": {"rev-vdW-DF2": 0.31, "r²SCAN+rVV10": 0.22, "optB88-vdW": 0.37, "RPBE": 0.26, "range": "0.15 eV, 52% of their mean size (0.15 eV without RPBE)"}, "reaction_energy_eV": {"rev-vdW-DF2": -0.5, "r²SCAN+rVV10": -0.66, "optB88-vdW": -0.46, "RPBE": -0.52, "range": "0.20 eV, 37% of their mean size (0.20 eV without RPBE)", "signs": "agree"}, "rates": {"about": "By transition-state theory, at kT/h over the highest in free energy of the top and the two sides, with no tunnelling, diffusion or count of equivalent paths. Where two fragments meet, a constant is per site, and is to be multiplied by both coverages. The adsorbate's atoms vibrate harmonically on a rigid slab, with imaginary modes and those under 50 cm⁻¹ raised to that, which understates the entropy of what is loosely bound.", "°C": [200, 300, 400], "forward": {"rev-vdW-DF2_zero_point_change_to_the_top_eV": -0.07, "rev-vdW-DF2_prefactor_over_the_top_at_300_°C_per_s": "4.2e+12", "log10_rate_constant_per_s": {"rev-vdW-DF2": [10.0, 10.5, 10.9], "r²SCAN+rVV10": [11.0, 11.3, 11.5], "optB88-vdW": [9.4, 10.0, 10.4], "RPBE": [10.5, 10.9, 11.2], "range": [1.6, 1.3, 1.1], "range_without_RPBE": [1.6, 1.3, 1.1]}}, "backward": {"rev-vdW-DF2_zero_point_change_to_the_top_eV": -0.06, "rev-vdW-DF2_prefactor_over_the_top_at_300_°C_per_s": "7.1e+12", "log10_rate_constant_per_s": {"rev-vdW-DF2": [4.8, 6.3, 7.3], "r²SCAN+rVV10": [4.1, 5.6, 6.7], "optB88-vdW": [4.6, 6.0, 7.1], "RPBE": [5.1, 6.5, 7.4], "range": [1.0, 0.9, 0.7], "range_without_RPBE": [0.7, 0.7, 0.6]}}}, "in_rev-vdW-DF2": {"apart": {"SiH2CH2CHCH2*": "C to 1 Si (×2); Si to 1 Pt", "SiHCH2CHCH2*": "C to 1 Si (×2); Si to 1 Pt and 1 Si", "H*": "H to 1 Si"}, "along_the_path": {"before": {"eV_against_the_top_on_the_structures_mesh": 0.0, "parting_Si9–H10_Å": 1.85, "bonded": "C to 1 Si (×2); Si to 1 Pt and 1 Si; H to 1 Si"}, "top": {"eV_against_the_top_on_the_structures_mesh": 0.0, "parting_Si9–H10_Å": 1.99, "bonded": "C to 1 Si (×2); Si to 1 Pt and 1 Si; H to 1 Si"}, "after": {"eV_against_the_top_on_the_structures_mesh": -0.78, "parting_Si9–H10_Å": 3.58, "bonded": "C to 1 Si (×2); Si to 1 Pt and 1 Si; H to 1 Si"}}, "at_the_top": {"bonds_to_the_slab_Å": {"C1–Si(s)": [1.97], "C4–Si(s)": [1.94], "Si9–Pt(s)": [2.33], "Si9–Si(s)": [2.83], "H10–Si(s)": [1.6]}, "own_bonds_Å": {"C1–C4": 1.57, "C4–C6": 1.55, "C6–Si9": 1.92, "Si9–H11": 1.5}, "bader_charge_e": -1.05, "bader_charges_e": {"C1": -0.59, "C4": -0.57, "C6": -0.68, "Si9": 1.94}, "work_function_eV": {"clean": 5.07, "with_it": 4.4}, "d_band_centre_of_the_bonded_atoms_when_clean_eV": -3.52, "largest_move_of_a_slab_atom_Å": 0.28, "wavenumbers_cm-1": "79i 114 137 190 312 320 357 387 501 549 573 611 636 697 707 751 847 961 1024 1065 1090 1148 1169 1255 1363 1383 1579 2124 2915 2928 2943 2957 2980", "structure_Å": "C1 0.00 0.00 1.69; H2 0.98 -0.49 1.79; H3 -0.61 -0.30 2.56; C4 0.18 1.56 1.69; H5 -0.73 2.00 2.13; C6 1.41 2.07 2.49; H7 1.76 1.33 3.23; H8 1.14 2.97 3.08; Si9 2.93 2.55 1.42; H10 2.99 4.54 1.50; H11 4.18 2.60 2.23; Si(s) -0.76 -0.73 0.02; Si(s) 0.26 2.25 -0.13; Pt(s) 2.60 2.64 -0.89; Si(s) 2.78 4.99 -0.02"}}, "run_times": ["a search for a fragment's poses with the learned potential PET-MAD (107 atoms): 606 s on 16 vCPUs (AMD EPYC).", "a search for a step's saddles with the learned potential PET-MAD (107 atoms): 804 s on 16 vCPUs (AMD EPYC).", "rev-vdW-DF2 search for a saddle and its ends in our DFT code, with the learned potential PET-MAD choosing the steps (107 atoms): 1,745 s on 16 vCPUs (Intel Xeon).", "rev-vdW-DF2 relaxation of a slab in our DFT code (96 atoms): 43 s on 16 vCPUs (AMD EPYC).", "rev-vdW-DF2 single point on a slab in our DFT code, with a search for lower electronic states, 3 runs (96 to 107 atoms): 25 to 297 s each on 16 vCPUs (AMD EPYC).", "r²SCAN+rVV10 single point on a slab in our DFT code, with a search for lower electronic states, 2 runs (96 to 107 atoms): 137 to 223 s each on 16 vCPUs (AMD EPYC).", "optB88-vdW single point on a slab in our DFT code, with a search for lower electronic states, 2 runs (96 to 107 atoms): 42 to 55 s each on 16 vCPUs (AMD EPYC).", "RPBE single point on a slab in our DFT code, with a search for lower electronic states, 2 runs (96 to 107 atoms): 25 to 46 s each on 16 vCPUs (AMD EPYC, Intel Xeon).", "searches for saddles and their ends with a learned potential, and not DFT (107 atoms): 27 s on one shared H100.", "rev-vdW-DF2 force constants of an adsorbate by finite differences in our DFT code, 2 runs (107 atoms): 686 to 831 s each on 16 vCPUs (AMD EPYC)."]}